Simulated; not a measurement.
{"material": "Al0.67Sc0.33N with Y on 16.7% of the cation sites, as a (0001) film at -1% biaxial strain", "wanted": "its permittivity, stiffness and piezoelectric constants", "series": ["Wurtzites with 8 Y on cation sites, in a cell of 48 formula units, as a film at -1% strain: the host changes", "Al0.67Sc0.33N with 8 X on cation sites, in a cell of 48 formula units, as a film at -1% strain: the element X changes", "Al0.67Sc0.33N with n Y on cation sites, in a cell of 48 formula units, as a film at -1% strain: the number n changes", "Al0.67Sc0.33N with 8 Y on cation sites, in a cell of 48 formula units, as a film: the strain changes"], "method": "Plane-wave PAW DFT in our DFT code, at 0 K, in a neutral periodic cell of 48 formula units, Al24Sc16Y8N48, with a smooth cutoff centred at 570 eV (510 in HSE06). Structures were searched with the learned potential PET-MAD, and relaxed on the forces of r²SCAN+rVV10. The cations are in one fixed quasi-random arrangement. The film is a bulk cell with no surfaces, whose plane is held at this strain from the same composition's stress-free wurtzite phase (positive is tensile). Its height is free. Values in r²SCAN, PBEsol and LDA are each relaxed again in that functional, on its own lattice. Gaps are between the last filled and the first empty level on four k-points that include Γ, after a search for lower electronic states, and HSE06's are on the r²SCAN+rVV10 structures. Optical permittivities and Born charges are by perturbation theory, on k-points that our DFT code refines. The ions' harmonic response, the stiffness and the Berry phases are by finite differences on the k-point (¼, ¼, ¼).", "definitions": "Permittivities are relative and at fixed strain, stiffnesses are at fixed field, and piezoelectric constants are the proper ones. All are those of one domain, with no part from moving walls, hopping defects or a change of phase. Axis 3 is c, from a cation to the anion that it bonds along c, and the tensors are averaged about it. d33f = e33/C33 and e31f = e31 − e33·C13/C33 are a clamped film's, kt² = e33²/(e33² + ε₀·ε33·C33), and the sound speed is the longitudinal one at open circuit. Stiffnesses are the slopes of the stress in the strained state, and C13 is that of σ3. The effective polar frequency is that at which one vibration with all the Born charges' strength would give the ions' part of the permittivity. The shifts are means along axis 3, for a field or a strain along it, and linearity is tested only there. Coordinations are Hoppe's effective ones.", "known_errors": ["Mean errors of r²SCAN+rVV10 against measurements at room temperature, with marks that were set beforehand: undoped wurtzites' stiffness, 5% on 15 values (mark 10%); undoped wurtzites' piezoelectric constants, 17% on 6 values (mark 20%); undoped wurtzites' static permittivity, 8% on 5 values (mark 15%); AlScN's stiffness, 5% on 14 values (mark 10%) and 8% on 6 changes with doping (mark 50%); AlScN's piezoelectric constants e, 10% on 11 values (mark 20%) and 22% on 2 changes with doping (mark 50%); AlScN's piezoelectric constants d, 13% on 7 values (mark 30%); d33 in wurtzite alloys other than AlScN, 57% on 4 values (mark 30%), which misses; their gain in d33, 37% on 6 changes with doping (mark 50%); AlN alloys' coupling, 36% on 7 values (mark 30%) and 65% on 2 changes with doping (mark 50%), which misses; AlN alloys' sound speed, 6% on 5 values (mark 7%) and 20% on 3 changes with doping (mark 50%); AlN alloys' static permittivity, 19% on 8 values (mark 20%); wurtzites' optical permittivity, 12% on 11 values (mark 10%) and 37% on 5 changes with doping (mark 50%), which misses.", "For AlN and its alloys alone, the sizes were off by these amounts: static permittivity −35 to +15% (9 values); constants e −13 to +24% (14 values); constants d −22 to +28% (9 values); coupling −4 to +94% (7 values); stiffness −16 to +14% (19 values); optical permittivity −6 to −3% (3 values).", "Most alloys' measured values are films' or resonators', and laboratories differ by up to about half, so that error may not all be the method's. Strained films, GaN's piezoelectric constants and hosts other than AlN, GaN and ZnO weren't checked against measurements.", "Against denser k-meshes, in three alloys, the semilocal permittivities, stiffnesses and e33 moved by 0.2% at most, and the shears' e by under 2%.", "In 8 polar cells VASP, along our DFT code's patterns of shifts, differed on average by 12.6% in the ions' part of ε33, 1.2% in e33 and 0.3% in C33.", "In 12 nitride alloys, the standard deviation between two or three quasi-random arrangements was 0 to 8% in e33, 1 to 12% in d33f and 0 to 5% in ε33."], "phases": {"wurtzite": {"static_permittivity_33": {"r²SCAN+rVV10": 14.76, "r²SCAN": 14.7, "PBEsol": 15.95, "LDA": 15.84}, "static_permittivity_11": {"r²SCAN+rVV10": 10.54, "r²SCAN": 10.57, "PBEsol": 11.12, "LDA": 10.95}, "optical_permittivity_33": {"r²SCAN+rVV10": 5.56, "r²SCAN": 5.53, "PBEsol": 6.14, "LDA": 6.11}, "optical_permittivity_11": {"r²SCAN+rVV10": 5.39, "r²SCAN": 5.36, "PBEsol": 5.89, "LDA": 5.88}, "e33_C_per_m2": {"r²SCAN+rVV10": 2.62, "r²SCAN": 2.51, "PBEsol": 2.84, "LDA": 3.01}, "e31_C_per_m2": {"r²SCAN+rVV10": -0.83, "r²SCAN": -0.79, "PBEsol": -0.84, "LDA": -0.89}, "e15_C_per_m2": {"r²SCAN+rVV10": -0.32, "r²SCAN": -0.31, "PBEsol": -0.3, "LDA": -0.31}, "d33f_pm_per_V": {"r²SCAN+rVV10": 14.39, "r²SCAN": 13.59, "PBEsol": 17.67, "LDA": 18.29}, "e31f_C_per_m2": {"r²SCAN+rVV10": -2.73, "r²SCAN": -2.56, "PBEsol": -3.15, "LDA": -3.44}, "thickness_coupling_kt2_percent": {"r²SCAN+rVV10": 22.4, "r²SCAN": 20.8, "PBEsol": 26.2, "LDA": 28.2}, "C33_GPa": {"r²SCAN+rVV10": 182, "r²SCAN": 185, "PBEsol": 161, "LDA": 165}, "C11_GPa": {"r²SCAN+rVV10": 258, "r²SCAN": 258, "PBEsol": 248, "LDA": 260}, "C12_GPa": {"r²SCAN+rVV10": 153, "r²SCAN": 148, "PBEsol": 150, "LDA": 162}, "C13_GPa": {"r²SCAN+rVV10": 132, "r²SCAN": 130, "PBEsol": 130, "LDA": 139}, "C44_GPa": {"r²SCAN+rVV10": 87, "r²SCAN": 86, "PBEsol": 85, "LDA": 90}, "sound_speed_along_c_km_per_s": {"r²SCAN+rVV10": 7.86, "r²SCAN": 7.84, "PBEsol": 7.55, "LDA": 7.65}, "gap_eV": {"r²SCAN+rVV10": 3.19, "r²SCAN": 3.23, "PBEsol": 2.77, "LDA": 2.72, "HSE06": 4.04}, "lattice_constants_A": {"r²SCAN+rVV10": [3.37, 5.083], "r²SCAN": [3.37, 5.11], "PBEsol": [3.379, 5.039], "LDA": [3.358, 4.97]}, "what_explains_them_in_r²SCAN+rVV10": {"c_over_a": 1.508, "mean_u": 0.4015, "least_and_most_buckling_of_a_column_A": [0.28, 0.68], "volume_per_cation_site_A3": 25.0, "density_g_per_cm3": 3.806, "by_element": {"Al": {"coordination": 3.9, "bond_A": 1.914, "bader_charge_e": 2.49, "born_charge_11_33_e": [2.68, 2.7], "shift_against_N_pm_per_MV_per_cm": 0.29, "shift_against_N_pm_per_percent_of_strain": 1.06}, "Sc": {"coordination": 4.0, "bond_A": 2.092, "bader_charge_e": 1.88, "born_charge_11_33_e": [3.03, 3.28], "shift_against_N_pm_per_MV_per_cm": 0.51, "shift_against_N_pm_per_percent_of_strain": 2.12}, "Y": {"coordination": 4.1, "bond_A": 2.223, "bader_charge_e": 1.96, "born_charge_11_33_e": [3.23, 3.38], "shift_against_N_pm_per_MV_per_cm": 0.54, "shift_against_N_pm_per_percent_of_strain": 2.24}, "N": {"coordination": 3.6, "bond_A": 1.986, "bader_charge_e": -2.19, "born_charge_11_33_e": [-2.89, -3.01]}}, "mean_stress_in_the_plane_GPa": -2.1, "effective_polar_frequency_11_33_per_cm": [562, 436], "ions'_part_of_the_permittivity_33": {"linear": 9.2, "between fields of ±1 MV/cm": 9.17}, "with_the_ions_clamped": {"e33_C_per_m2": -0.54, "C33_GPa": 331}, "ions'_part_of_e33_C_per_m2": {"linear": 3.16, "between strains of ±0.5%": 3.16}}}}, "changes": {"from": "Al0.67Sc0.33N with Y on 16.7% of the cation sites, as a (0001) film at 0% biaxial strain", "the wurtzite phase's static permittivity along c": {"r²SCAN+rVV10": -1.01, "r²SCAN": -0.96, "PBEsol": -1.27, "LDA": -1.32, "methods_agree_on_the_sign": "yes"}, "the wurtzite phase's e33, in C/m²": {"r²SCAN+rVV10": -0.32, "r²SCAN": -0.31, "PBEsol": -0.36, "LDA": -0.37, "methods_agree_on_the_sign": "yes"}, "the wurtzite phase's d33 with its plane clamped, in pm/V": {"r²SCAN+rVV10": -3.1, "r²SCAN": -2.97, "PBEsol": -4.16, "LDA": -4.08, "methods_agree_on_the_sign": "yes"}, "the wurtzite phase's thickness coupling kt², in %": {"r²SCAN+rVV10": -4.5, "r²SCAN": -4.4, "PBEsol": -5.2, "LDA": -5.0, "methods_agree_on_the_sign": "yes"}, "the wurtzite phase's C33, in GPa": {"r²SCAN+rVV10": 14, "r²SCAN": 15, "PBEsol": 14, "LDA": 14, "methods_agree_on_the_sign": "yes"}}, "r²SCAN+rVV10_structure_of_the_wurtzite_phase": {"cell_A": [[10.11, 0.0, 0.0], [0.0, 11.674, 0.0], [0.0, 0.0, 10.166]], "fractional_positions": {"Al": "0.0009 0.0093 0.0052; 0.1648 0.2384 0.0149; 0.9906 0.1545 0.2489; 0.9940 0.0065 0.5018; 0.9970 0.1533 0.7554; 0.1603 0.9297 0.2546; 0.0059 0.5064 0.5101; 0.0013 0.6780 0.7656; 0.1586 0.9244 0.7545; 0.3452 0.1628 0.2574; 0.5067 0.4057 0.2662; 0.5148 0.2495 0.4985; 0.3412 0.4954 0.0203; 0.4959 0.7540 0.0084; 0.5032 0.9210 0.2531; 0.4933 0.7517 0.5002; 0.4908 0.9162 0.7570; 0.8399 0.2389 0.0029; 0.6676 0.1689 0.2466; 0.8320 0.2404 0.5008; 0.6723 0.1568 0.7584; 0.8322 0.9312 0.2510; 0.6651 0.4945 0.5035; 0.8424 0.9265 0.7630", "Sc": "0.1696 0.4088 0.2320; 0.9998 0.4912 0.9972; 0.1694 0.7618 0.9849; 0.1647 0.7598 0.5105; 0.3252 0.9990 0.0078; 0.4941 0.2493 0.9968; 0.3360 0.9927 0.4855; 0.3309 0.1573 0.7420; 0.4976 0.4072 0.7287; 0.3359 0.6797 0.2369; 0.3367 0.5080 0.4770; 0.3349 0.6704 0.7538; 0.6635 0.0014 0.9894; 0.8326 0.3996 0.2633; 0.8307 0.7659 0.9984; 0.6558 0.6680 0.2489", "Y": "0.1618 0.2431 0.4795; 0.1769 0.4143 0.7602; 0.0029 0.6721 0.2374; 0.6656 0.0138 0.5026; 0.8421 0.3991 0.7280; 0.6630 0.4914 0.9976; 0.8327 0.7561 0.4982; 0.6615 0.6761 0.7451", "N": "0.9986 0.0009 0.1914; 0.1668 0.2255 0.2104; 0.9743 0.1571 0.4332; 0.1551 0.4286 0.4448; 0.9997 0.9993 0.6925; 0.1489 0.2340 0.6983; 0.0028 0.1665 0.9477; 0.1821 0.4046 0.9918; 0.9920 0.4875 0.1956; 0.1753 0.7798 0.1886; 0.0099 0.6583 0.4545; 0.1478 0.9307 0.4408; 0.0082 0.5253 0.7035; 0.1580 0.7619 0.7254; 0.9977 0.6678 0.9592; 0.1505 0.9344 0.9391; 0.3357 0.0030 0.2191; 0.5005 0.2488 0.2027; 0.3639 0.1664 0.4455; 0.5124 0.4071 0.4560; 0.3278 0.9862 0.6984; 0.5184 0.2295 0.6879; 0.3199 0.1672 0.9489; 0.4748 0.4147 0.9342; 0.3549 0.4945 0.2121; 0.5003 0.7701 0.1910; 0.3353 0.6839 0.4446; 0.5040 0.9011 0.4362; 0.3412 0.5089 0.6790; 0.4857 0.7699 0.6846; 0.3441 0.6560 0.9688; 0.4868 0.9047 0.9424; 0.6620 0.0073 0.2070; 0.8344 0.2295 0.1878; 0.6726 0.1936 0.4288; 0.8412 0.4135 0.4783; 0.6635 0.9922 0.7304; 0.8327 0.2090 0.6843; 0.6761 0.1742 0.9426; 0.8429 0.3920 0.9485; 0.6606 0.4865 0.2171; 0.8189 0.7720 0.2106; 0.6443 0.6545 0.4628; 0.8464 0.9328 0.4354; 0.6633 0.4946 0.6941; 0.8521 0.7685 0.7241; 0.6550 0.6798 0.9672; 0.8471 0.9366 0.9476"}}, "run_times": ["one phase's search with PET-MAD, and its r²SCAN+rVV10 relaxations in our DFT code, 2 runs (96 atoms): 206 to 239 s each on 8 vCPUs (AMD EPYC).", "one phase's r²SCAN+rVV10 relaxations in our DFT code as a clamped film, with starts and steps from PET-MAD (96 atoms): 128 s on 8 vCPUs (AMD EPYC).", "r²SCAN+rVV10 relaxations and responses to fields and strains, for 1 phase, in our DFT code (96 atoms): 769 s on 16 vCPUs (AMD EPYC).", "the phases relaxed again in r²SCAN, in our DFT code, with steps from PET-MAD (96 atoms): 92 s on 8 vCPUs (Intel Xeon).", "r²SCAN relaxations and responses to fields and strains, for 1 phase, in our DFT code (96 atoms): 955 s on 16 vCPUs (AMD EPYC).", "the phases relaxed again in PBEsol, in our DFT code, with steps from PET-MAD (96 atoms): 90 s on 8 vCPUs (Intel Xeon).", "PBEsol relaxations and responses to fields and strains, for 1 phase, in our DFT code (96 atoms): 939 s on 16 vCPUs (Intel Xeon).", "the phases relaxed again in LDA, in our DFT code, with steps from PET-MAD (96 atoms): 106 s on 8 vCPUs (Intel Xeon).", "LDA relaxations and responses to fields and strains, for 1 phase, in our DFT code (96 atoms): 547 s on 16 vCPUs (Intel Xeon).", "HSE06 single points in our DFT code, with a search for lower electronic states (96 atoms): 319 s on 16 vCPUs (Intel Xeon)."]}